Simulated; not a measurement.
{"material": "amorphous Co₆₀Al₁₉B₁₄Si₇", "nominal_atomic_percent": {"Al": 19.0, "B": 14.0, "Co": 60.0, "Si": 7.0}, "how_its_cells_were_made": "The learned potential PET-OMat-S 1.0 cooled 4 melts of about 100 atoms (starting temperature 2500 to 2800 K) at 69 to 77 K/ps, with its pressure corrected to DFT's, to 45% of their starting temperature, and then to 300 K in a few ps. VASP, in r²SCAN at one k-point, with collinear spin from a ferromagnetic start, then relaxed each glass's atoms and volume at 0 K. So fast a quench leaves more disorder than a real glass has, and the composition may really crystallise or unmix.", "cell": "Number 4 of 4. One cell's values scatter about the glass's.", "atoms_in_the_cell": {"Al": 19, "B": 14, "Co": 61, "Si": 7}, "structure": {"method": "A learned potential's quench, relaxed in r²SCAN by VASP.", "cubic_cell_side_angstrom": 10.249, "positions_angstrom": {"Al": [[2.76, 1.04, 6.49], [1.31, 6.06, 2.92], [7.3, 7.8, 0.34], [8.86, 1.7, 2.3], [1.0, 2.82, 0.66], [0.21, 6.76, 5.57], [4.81, 3.4, 1.48], [5.33, 7.0, 2.13], [6.91, 5.94, 4.29], [5.61, 8.94, 8.65], [6.21, 7.51, 6.49], [7.59, 4.56, 9.41], [1.55, 1.59, 8.65], [2.78, 8.81, 8.5], [7.37, 5.38, 1.73], [2.52, 7.86, 1.52], [7.94, 9.81, 3.97], [1.31, 9.08, 6.19], [9.4, 4.1, 5.67]], "B": [[7.64, 1.02, 0.54], [6.34, 9.08, 2.53], [9.96, 4.48, 9.77], [3.65, 1.87, 10.05], [2.24, 10.01, 2.35], [0.16, 6.18, 9.45], [9.66, 9.02, 0.03], [0.9, 5.05, 6.8], [9.01, 2.91, 0.1], [6.41, 2.79, 2.96], [3.75, 8.73, 4.53], [8.19, 3.61, 7.46], [9.38, 0.84, 8.18], [8.36, 6.97, 7.11]], "Co": [[1.93, 0.14, 0.23], [3.51, 5.59, 1.57], [6.8, 6.73, 8.59], [3.45, 1.32, 1.78], [4.32, 9.29, 6.38], [5.42, 3.18, 9.27], [0.3, 0.99, 6.5], [5.39, 5.39, 10.21], [1.67, 4.81, 4.86], [1.07, 7.85, 10.03], [9.39, 5.33, 7.9], [2.93, 5.21, 7.09], [7.7, 2.1, 9.03], [8.04, 3.74, 3.5], [6.28, 0.83, 2.22], [4.78, 5.82, 5.53], [5.71, 1.15, 10.23], [7.05, 1.74, 4.64], [9.0, 9.23, 6.83], [9.82, 2.87, 8.4], [3.8, 3.52, 5.78], [6.82, 9.88, 6.1], [8.28, 7.72, 5.19], [3.08, 3.81, 10.16], [1.4, 4.41, 8.66], [7.59, 7.55, 2.7], [4.56, 2.37, 3.65], [0.18, 10.08, 4.22], [3.92, 0.64, 8.54], [9.12, 7.64, 8.84], [4.99, 1.48, 5.95], [6.3, 3.05, 7.1], [9.59, 6.99, 1.22], [2.87, 7.31, 5.89], [5.71, 8.12, 4.31], [5.37, 0.1, 4.22], [1.22, 5.37, 0.68], [1.85, 8.51, 3.75], [3.53, 6.86, 3.68], [0.4, 9.4, 1.77], [4.25, 9.18, 2.53], [1.27, 6.93, 7.75], [1.09, 1.39, 2.64], [1.38, 3.07, 6.58], [8.27, 1.64, 6.68], [4.4, 7.64, 0.05], [7.32, 5.26, 6.54], [9.31, 5.77, 3.64], [9.56, 1.91, 4.61], [4.27, 7.02, 7.89], [9.36, 4.31, 1.41], [7.14, 3.02, 1.09], [3.53, 2.99, 7.99], [5.97, 3.79, 4.89], [8.29, 9.64, 1.48], [7.95, 9.86, 9.13], [2.36, 3.62, 2.45], [2.99, 0.39, 4.2], [0.41, 9.57, 8.52], [6.11, 0.87, 7.85], [9.73, 0.96, 0.0]], "Si": [[4.15, 9.85, 0.37], [2.1, 2.48, 4.45], [3.88, 4.65, 3.73], [5.27, 5.0, 7.7], [9.75, 8.01, 3.34], [0.2, 3.66, 3.28], [2.84, 6.16, 9.52]]}}, "density": {"method": "The volume that VASP's r²SCAN gave after the learned potential's quench.", "known_error": "Against 31 measured amorphous metals it was 3% high on average, and its root-mean-square error in a change was 9%.", "g_per_cm3": 6.87}}